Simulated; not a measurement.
{"step": "Hhfac* → hfac* + H*", "abbreviations": {"Hhfac": "hexafluoroacetylacetone (enol), C5H2O2F6", "hfac": "hexafluoroacetylacetonate, C5HO2F6"}, "face": "Rh(100)", "about": "Part of a network of reactions for the thermal atomic layer deposition of Rh on itself. The slab was cut from the crystal at rev-vdW-DF2's lattice (a = 3.811 Å), and is 7.6 Å thick, with its lowest 60% of atoms held. In rev-vdW-DF2 its surface energy is 14% above that of the lowest face that was tried, (111). In rev-vdW-DF2's tests of this slab with Cl, CO and an adatom, a finer k-mesh than the energies' moved an energy of adsorption by up to 0.01 eV (0.6%), a wider cell (where the site was the same) by 0.007 eV (0.4%), and more held layers by 0.02 eV (1.1%), where the percentages are of those energies' mean size.", "method": "Plane-wave PAW DFT in our DFT code. rev-vdW-DF2 made the structures and vibrations, from starts that learned potentials proposed, and r²SCAN+rVV10, optB88-vdW and RPBE are single points on those structures. optB88-vdW is close kin to rev-vdW-DF2, so their agreement shows little, and RPBE has no dispersion, so it binds large fragments too weakly. A star marks what is adsorbed. Each fragment is alone in its cell on a clean face, where a film that grows is crowded and rough. Energies are electronic, with no zero-point energy unless they say so. The slab is Rh125, with its lowest 75 atoms held, in a cell of 1.82 nm² by 25 Å, with a dipole correction. Its k-mesh is 2×2 shifted for structures and 3×3 shifted for energies, which are extrapolated from a Gaussian smearing of 0.2 eV. Each energy had a search for lower electronic states. rev-vdW-DF2's also tested for a magnet, and the other methods have spin only where it found one. Wavenumbers are with the slab held still, so by the reduced mass the stretch of a bond to one of its atoms is too low, by up to about half where that atom is much the lighter. Reactants and products are each at their lowest found, and apart, from runs that aren't among those timed here. Free molecules and solids were relaxed in rev-vdW-DF2 too, in cells and meshes of their own, and each method has one cutoff for them and the slab. Atoms count as bonded within 1.22 times the sum of their covalent radii plus 0.1 Å, and hollows of different stacking aren't told apart.", "search": "The learned potential PET-MAD began 18 scans and 40 guesses with the bonds half made, and refined the lowest, which it also tried at 24 other places. Another learned potential climbed from 32 copies of the lowest tops. DFT tried 2 of the lowest paths, and a lower one may exist. Moves between sites and conformers are taken to be faster than the step. One calculator jumped between all these structures, which is the likely cause of any warning on its trajectory's energy.", "known_errors": ["Against 15 barriers of small molecules on Ru, Rh, Ir and NiAl, derived from measurements (three are those of functionals that match molecular beams, one of them RPBE), the mean absolute error was 0.41 eV (46% of the mean size) in rev-vdW-DF2, 0.50 (55%) in r²SCAN+rVV10, 0.35 (39%) in optB88-vdW and 0.16 (18%) in RPBE. On average rev-vdW-DF2 put the 7 from the gas 0.56 eV (77%) too low, the 5 splittings on the surface 0.29 eV (31%) too low and the 3 recombinations 0.28 eV (22%) too high. In rev-vdW-DF2, 29 differences between them of over 0.2 eV (0.87 on average) were 58% off, and 86% had the right sign. So rev-vdW-DF2 missed our pass mark (0.2 eV and 25%, with differences under 50% off and 85% right in sign). RPBE met it. Trends between faces are barely tested. No measured case had a halogen, a precursor or a large ligand, or was on Mo or a silicide.", "A random 162 steps were searched again on PET-MAD alone, about three times as hard and from another seed. In rev-vdW-DF2 its top was over 0.1 eV lower (about 14% of a typical barrier) in 24, and that much higher in 11. Only 10 of the lower ones were converged saddles that lead to the products, and those were at most 0.5 eV lower.", "As a test of the program alone, VASP made r²SCAN+rVV10 single points on the same structures for 1099 steps of smaller fragments without spin. Its barriers differed from our DFT code's by a mean 0.004 eV (0.6% of their mean size), and by at most 0.03."], "outcome": "The top is a saddle that was converged on DFT's forces, with a negative curvature along its mode. DFT relaxations from its two sides gave the structures before and after it. Those could stop at 0.05 eV/Å, so either may be a shelf and no true minimum.", "top_above_the_reactants_eV": {"rev-vdW-DF2": 0.91, "r²SCAN+rVV10": 0.95, "optB88-vdW": 0.93, "RPBE": 0.91, "range": "0.04 eV, 4% of their mean size (0.04 eV without RPBE)"}, "top_above_the_free_molecule_eV": {"rev-vdW-DF2": -1.5, "r²SCAN+rVV10": -2.11, "optB88-vdW": -1.54, "RPBE": 0.5, "range": "2.61 eV, 185% of their mean size (0.61 eV without RPBE)", "signs": "differ, but only by RPBE's"}, "reaction_energy_eV": {"rev-vdW-DF2": 0.01, "r²SCAN+rVV10": -0.05, "optB88-vdW": 0.0, "RPBE": -0.02, "range": "0.06 eV, of values near zero (0.06 eV without RPBE)", "signs": "too near zero to tell"}, "rates": {"about": "By transition-state theory, at kT/h over the highest in free energy of the top and the two sides, with no tunnelling, diffusion or count of equivalent paths. Where two fragments meet, a constant is per site, and is to be multiplied by both coverages. The adsorbate's atoms vibrate harmonically on a rigid slab, with imaginary modes and those under 50 cm⁻¹ raised to that, which understates the entropy of what is loosely bound.", "°C": [200, 300, 400], "forward": {"rev-vdW-DF2_zero_point_change_to_the_top_eV": -0.2, "rev-vdW-DF2_prefactor_over_the_top_at_300_°C_per_s": "1.9e+13", "log10_rate_constant_per_s": {"rev-vdW-DF2": [5.6, 7.0, 8.0], "r²SCAN+rVV10": [5.1, 6.6, 7.7], "optB88-vdW": [5.4, 6.8, 7.9], "RPBE": [5.5, 7.0, 8.0], "range": [0.5, 0.4, 0.3], "range_without_RPBE": [0.5, 0.4, 0.3]}}, "backward": {"rev-vdW-DF2_zero_point_change_to_the_top_eV": -0.05, "rev-vdW-DF2_prefactor_over_the_top_at_300_°C_per_s": "6.0e+12", "log10_rate_constant_per_s": {"rev-vdW-DF2": [3.7, 5.3, 6.5], "r²SCAN+rVV10": [2.6, 4.4, 5.7], "optB88-vdW": [3.4, 5.1, 6.3], "RPBE": [3.4, 5.0, 6.2], "range": [1.1, 0.9, 0.8], "range_without_RPBE": [1.1, 0.9, 0.8]}}, "from_the_gas": {"about": "Of an ideal gas that is trapped at every collision, and then either leaves or takes this step, on 15 sites a nm².", "collisions_per_site_and_s_at_10_Pa": [5600.0, 5100.0, 4700.0], "log10_chance_per_collision": {"rev-vdW-DF2": [0.0, 0.0, 0.0], "r²SCAN+rVV10": [0.0, 0.0, 0.0], "optB88-vdW": [0.0, 0.0, 0.0], "RPBE": [-9.5, -8.8, -8.2], "range": [9.5, 8.8, 8.2], "range_without_RPBE": [0.0, 0.0, 0.0]}}}, "in_rev-vdW-DF2": {"apart": {"Hhfac*": "O to 1 Rh (×2); C to 1 Rh (×2); C to 2 Rh", "H*": "H to 2 Rh", "hfac*": "O to 1 Rh (×2); C to 1 Rh (×2); C to 2 Rh"}, "along_the_path": {"before": {"eV_against_the_top_on_the_structures_mesh": -0.57, "parting_O6–H7_Å": 0.98, "bonded": "O to 1 Rh (×2); C to 1 Rh (×2); C to 2 Rh"}, "top": {"eV_against_the_top_on_the_structures_mesh": 0.0, "parting_O6–H7_Å": 1.36, "bonded": "O to 1 Rh (×2); C to 1 Rh (×2); C to 2 Rh; H to 1 Rh"}, "after": {"eV_against_the_top_on_the_structures_mesh": -0.79, "parting_O6–H7_Å": 2.93, "bonded": "O to 1 Rh (×2); C to 1 Rh (×2); C to 2 Rh; H to 2 Rh"}}, "at_the_top": {"bonds_to_the_slab_Å": {"O1–Rh(s)": [2.0], "C2–Rh(s)": [2.15], "C3–Rh(s)": [2.31, 2.44], "C5–Rh(s)": [2.1], "O6–Rh(s)": [2.18], "H7–Rh(s)": [1.82]}, "own_bonds_Å": {"O1–C2": 1.33, "C2–C3": 1.47, "C3–C5": 1.46, "C5–O6": 1.36, "C5–C8": 1.54, "C8–F9": 1.36, "C8–F10": 1.35, "C8–F11": 1.35, "C2–C12": 1.54, "C12–F13": 1.35, "C12–F14": 1.36, "C12–F15": 1.36}, "bader_charge_e": -0.86, "bader_charges_e": {"O1": -0.97, "C2": 0.61, "C3": -0.11, "C5": 0.53, "O6": -0.94, "C8": 1.74, "F9": -0.64, "F10": -0.64, "F11": -0.61, "C12": 1.74, "F13": -0.61, "F14": -0.64, "F15": -0.64}, "work_function_eV": {"clean": 5.37, "with_it": 5.65}, "d_band_centre_of_the_bonded_atoms_when_clean_eV": -1.69, "largest_move_of_a_slab_atom_Å": 0.12, "wavenumbers_cm-1": "1214i 47 53 58 60 63 75 100 145 189 213 222 238 297 301 352 371 379 435 458 491 509 544 559 599 644 684 714 763 788 831 854 889 978 1020 1063 1075 1085 1094 1159 1197 1219 1247 1375 3075", "structure_Å": "O1 0.00 0.00 1.99; C2 0.06 1.33 2.06; C3 1.33 2.06 2.03; H4 1.26 3.07 2.46; C5 2.68 1.51 2.07; O6 2.92 0.17 2.06; H7 4.09 -0.09 1.40; C8 3.62 2.23 3.05; F9 4.93 1.94 2.81; F10 3.49 3.57 3.02; F11 3.37 1.82 4.32; C12 -0.97 1.89 3.06; F13 -0.67 1.47 4.31; F14 -2.23 1.44 2.79; F15 -1.01 3.24 3.08; Rh(s) -0.16 -0.54 0.06; Rh(s) -0.16 2.17 0.10; Rh(s) 2.59 2.23 0.10; Rh(s) 2.56 -0.57 0.04; Rh(s) 5.22 -0.51 0.03"}}, "notes": ["Whatever has over nine atoms other than H is in a wider cell than the rest. Each energy is taken against its own cell's clean slab.", "No barrier was sought between the gas and its adsorbed state."], "run_times": ["a search for a fragment's poses with the learned potential PET-MAD (140 atoms): 1,644 s on 16 vCPUs (AMD EPYC).", "a search for a step's saddles with the learned potential PET-MAD (140 atoms): 1,498 s on 16 vCPUs (AMD EPYC).", "rev-vdW-DF2 search for a saddle and its ends in our DFT code, with the learned potential PET-MAD choosing the steps (140 atoms): 3,463 s on 16 vCPUs (Intel Xeon).", "rev-vdW-DF2 relaxation of a slab in our DFT code (125 atoms): 209 s on 16 vCPUs (Intel Xeon).", "a run of our DFT code that needed more memory, 2 runs (125 to 140 atoms): 418 to 912 s each on 16 vCPUs (AMD EPYC, Intel Xeon).", "rev-vdW-DF2 single point on a slab in our DFT code, with a search for lower electronic states, 2 runs (125 to 140 atoms): 399 to 1,073 s each on 32 vCPUs (AMD EPYC, Intel Xeon).", "r²SCAN+rVV10 single point on a slab in our DFT code, with a search for lower electronic states, 2 runs (125 to 140 atoms): 561 to 1,002 s each on 16 vCPUs (Intel Xeon).", "optB88-vdW single point on a slab in our DFT code, with a search for lower electronic states, 2 runs (125 to 140 atoms): 151 to 275 s each on 16 vCPUs (AMD EPYC).", "RPBE single point on a slab in our DFT code, with a search for lower electronic states, 2 runs (125 to 140 atoms): 285 to 419 s each on 16 vCPUs (Intel Xeon).", "rev-vdW-DF2 single point on a slab in our DFT code, with a search for lower electronic states (125 atoms): 210 s on 16 vCPUs (Intel Xeon).", "searches for saddles and their ends with a learned potential, and not DFT (140 atoms): 28 s on one shared H100.", "rev-vdW-DF2 force constants of an adsorbate by finite differences in our DFT code, 3 runs (140 atoms): 1,160 to 2,888 s each on 16 vCPUs (AMD EPYC, Intel Xeon)."]}